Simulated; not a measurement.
{"property": "energy of a planar fault", "host": "AlN", "host_structure": "wurtzite", "fault": "inversion domain boundary of the type IDB* on (1 0 -1 0)", "condition": "−2% of biaxial strain", "series": ["The inversion domain boundary of the type IDB* on (1 0 -1 0) in wurtzite AlN, by biaxial strain"], "definition": "The energy is the excess over the perfect crystal, for each unit of the fault's area. The two elements change places across the boundary, and one side is shifted by c/2, so that as built no like atoms bond. The strain lies in the fault's plane, and the crystal is free along the normal.", "method": "r²SCAN, with plane waves and PAW, in a periodic cell of 88 atoms with no vacuum, and two boundaries in its 60 Å. Its structure was searched for in the unstrained neutral crystal. The learned potential PET-MAD relaxed 4 shaken starts, and 4 in cells doubled in the plane. r²SCAN relaxed the ideal structure, the potential's lowest and a shake of the best, with the atoms and the cell's third vector free. No atom was added or removed. The best was then shaken and relaxed again with the biaxial strain, so a quite different form that this favours would be missed. The plane waves faded out smoothly about a cutoff of 510 eV, with Gaussian smearing of 0.01 eV, and energies are taken to zero width. It was relaxed on 9×6×1 k-points, and its energy is on 15×10×1. The DFT code's search for lower electronic states ran on each final structure, and included magnetic ones. HSE06, PBEsol and LDA repeated it as single points on r²SCAN's structures, at 480, 480 and 480 eV. The structures were scaled by 1.002 for PBEsol and 0.994 for LDA, which brings the pure host to that functional's own volume. HSE06 took the coarser mesh, and its energies add r²SCAN's change from that to the finer one. TASK gave band edges alone. There is no spin–orbit coupling, and no vibration or temperature. Neighbours are listed out to 2.30 Å, or to 1.22 times the nearest one's distance if that is more.", "known_errors": "Boundaries of this sort haven't been checked against measurements. Cells half as long again moved 14 faults' energies by 1.2 mJ/m² (0.5%) on average, and at most by 9 (2.5%). A search with about three times the starts changed none of 19 boundaries drawn at random. The effect of strain or of carriers hasn't been checked against measurements.", "fault_energy_mJ_per_m2": {"r2SCAN": 309, "HSE06": 307, "PBEsol": 310, "LDA": 325}, "agreement": "The methods agree on the sign. They span 18, or 6% of their mean size.", "band_edges": {"about": "These are one-electron levels of the repeated cell, with no exciton. Each shift is from the perfect crystal's edge, aligned by the atoms' potentials midway between faults, and a narrowing over the gap means that the bands overlap. r²SCAN looked for the edges at the crystal's valleys and along lines of the plane's zone, and the other functionals took its best k-points, which are in the cell's first two reciprocal vectors. A share is a level's within 4 Å of a fault's middle, where 27% of the atoms lie. A level that the fault binds weakly or repels depends on the faults' spacing. A shift away from the gap comes from the repetition, and a lone fault has none. Against 12 measured falls of an exciton's energy at stacking faults, HSE06's narrowing had a median error of 23% (0.03 eV). It was within 15% for six of seven faults in 4H-SiC and 78% too large for the (4,1) fault, and 31 to 52% too small in GaN, ZnO and GaAs. Other boundaries' levels weren't checked. Cells half as long again moved five narrowings by 0.02 eV (14%) on average, and more than doubled 3C-SiC's, which is polar.", "HSE06": {"perfect_gap_eV": 5.758, "narrowing_eV": 0.083, "last_filled_level": {"shift_eV": 0.064, "share_near_a_fault": 0.76, "k_in_the_plane": [0.0, 0.0]}, "first_empty_level": {"shift_eV": -0.019, "share_near_a_fault": 0.32, "k_in_the_plane": [0.0, 0.0]}}, "r2SCAN": {"perfect_gap_eV": 5.055, "narrowing_eV": 0.084, "last_filled_level": {"shift_eV": 0.064, "share_near_a_fault": 0.79, "k_in_the_plane": [0.0, 0.0]}, "first_empty_level": {"shift_eV": -0.019, "share_near_a_fault": 0.32, "k_in_the_plane": [0.0, 0.0]}}, "TASK": {"perfect_gap_eV": 6.049, "narrowing_eV": 0.079, "last_filled_level": {"shift_eV": 0.063, "share_near_a_fault": 0.77, "k_in_the_plane": [0.0, 0.0]}, "first_empty_level": {"shift_eV": -0.016, "share_near_a_fault": 0.31, "k_in_the_plane": [0.0, 0.0]}}, "agreement_on_the_narrowing": "The methods agree on the sign. They span 0.005, or 6% of their mean size."}, "at_the_fault_r2SCAN": {"energy_for_each_cell_of_the_plane_meV": 286.2, "area_of_that_cell_ang2": 14.86, "on_the_coarser_mesh_mJ_per_m2": 309, "expansion_along_the_normal_ang": 0.038, "nearest_inequivalent_atoms": [{"element": "N", "height_ang": -4.58, "neighbours_ang": "2 Al at 1.869, 2 Al at 1.880", "bader_charge_e": -2.51}, {"element": "Al", "height_ang": -4.56, "neighbours_ang": "2 N at 1.869, 2 N at 1.881", "bader_charge_e": 2.51}, {"element": "Al", "height_ang": -3.65, "neighbours_ang": "2 N at 1.869, 1 N at 1.877, 1 N at 1.883", "bader_charge_e": 2.51}, {"element": "N", "height_ang": -3.63, "neighbours_ang": "2 Al at 1.869, 1 Al at 1.877, 1 Al at 1.886", "bader_charge_e": -2.5}, {"element": "N", "height_ang": -1.86, "neighbours_ang": "2 Al at 1.856, 1 Al at 1.872, 1 Al at 1.883", "bader_charge_e": -2.51}, {"element": "Al", "height_ang": -1.83, "neighbours_ang": "2 N at 1.855, 1 N at 1.872, 1 N at 1.886", "bader_charge_e": 2.51}, {"element": "Al", "height_ang": -0.95, "neighbours_ang": "2 N at 1.856, 1 N at 1.877, 1 N at 1.908", "bader_charge_e": 2.51}, {"element": "N", "height_ang": -0.93, "neighbours_ang": "2 Al at 1.855, 1 Al at 1.877, 1 Al at 1.908", "bader_charge_e": -2.5}]}, "perfect_crystal_r2SCAN": {"space_group": "P6_3mc (186)", "unstrained_cell_to_which_the_indices_refer": {"a_ang": 3.107, "b_ang": 3.107, "c_ang": 4.979, "alpha": 90.0, "beta": 90.0, "gamma": 120.0}, "bulk_modulus_at_fixed_shape_and_sites_GPa": 211, "unstrained_gap_eV": 4.91, "stress_xx_yy_zz_GPa_tension_positive": [-9.2, -8.6, 0.0], "atoms": [{"element": "N", "neighbours_ang": "2 Al at 1.870, 2 Al at 1.879", "bader_charge_e": -2.51}, {"element": "Al", "neighbours_ang": "2 N at 1.870, 2 N at 1.879", "bader_charge_e": 2.51}]}, "structure_r2SCAN": {"space_group": "Pnnm (58)", "cell_ang": [[3.045, 0.0, 0.0], [0.0, 4.879, 0.0], [0.0, 0.0, 60.008]], "atoms_ang": ["Al 0.001 -0.039 0.866", "N 0.001 2.961 0.855", "Al 1.523 2.401 1.785", "N 1.523 0.522 1.796", "Al 1.523 -0.039 3.590", "N 1.523 2.961 3.579", "Al 0.001 2.401 4.509", "N 0.001 0.522 4.520", "Al 0.001 -0.039 6.315", "N 0.001 2.961 6.303", "Al 1.523 2.400 7.232", "N 1.523 0.522 7.245", "Al 1.523 -0.038 9.041", "N 1.523 2.961 9.027", "Al 0.001 2.398 9.952", "N 0.001 0.521 9.970", "Al 0.001 -0.040 11.771", "N 0.001 2.967 11.747", "Al 1.523 2.418 12.656", "N 1.523 0.510 12.676", "N 1.523 2.526 14.531", "Al 1.523 0.618 14.551", "N 0.001 0.069 15.460", "Al 0.001 3.076 15.436", "N 0.001 2.515 17.237", "Al 0.001 0.638 17.255", "N 1.523 0.075 18.180", "Al 1.523 3.075 18.166", "N 1.523 2.515 19.962", "Al 1.523 0.636 19.975", "N 0.001 0.075 20.904", "Al 0.001 3.075 20.892", "N 0.001 2.515 22.687", "Al 0.001 0.636 22.698", "N 1.523 0.075 23.628", "Al 1.523 3.075 23.617", "N 1.523 2.515 25.411", "Al 1.523 0.636 25.422", "N 0.001 0.075 26.352", "Al 0.001 3.075 26.341", "N 0.001 2.515 28.135", "Al 0.001 0.636 28.146", "N 1.523 0.075 29.076", "Al 1.523 3.075 29.065", "N 1.523 2.515 30.859", "Al 1.523 0.636 30.870", "N 0.001 0.075 31.800", "Al 0.001 3.075 31.789", "N 0.001 2.515 33.583", "Al 0.001 0.636 33.595", "N 1.523 0.075 34.525", "Al 1.523 3.075 34.513", "N 1.523 2.515 36.307", "Al 1.523 0.636 36.319", "N 0.001 0.075 37.249", "Al 0.001 3.076 37.237", "N 0.001 2.515 39.031", "Al 0.001 0.635 39.045", "N 1.523 0.075 39.974", "Al 1.523 3.078 39.956", "N 1.523 2.509 41.751", "Al 1.523 0.637 41.775", "N 0.001 0.087 42.681", "Al 0.001 3.058 42.660", "Al 0.001 -0.021 44.555", "N 0.001 2.950 44.535", "Al 1.523 2.400 45.441", "N 1.523 0.528 45.464", "Al 1.523 -0.042 47.259", "N 1.523 2.961 47.241", "Al 0.001 2.401 48.171", "N 0.001 0.522 48.184", "Al 0.001 -0.039 49.979", "N 0.001 2.961 49.966", "Al 1.523 2.401 50.896", "N 1.523 0.522 50.908", "Al 1.523 -0.039 52.702", "N 1.523 2.961 52.691", "Al 0.001 2.401 53.621", "N 0.001 0.522 53.632", "Al 0.001 -0.039 55.426", "N 0.001 2.961 55.415", "Al 1.523 2.401 56.345", "N 1.523 0.522 56.356", "Al 1.523 -0.039 58.150", "N 1.523 2.961 58.139", "Al 0.001 2.401 59.069", "N 0.001 0.522 59.080"]}, "run_times": ["r²SCAN relaxation of the perfect crystal, in the DFT code (4 atoms): 10 s on 8 vCPUs (AMD EPYC).", "a search of a boundary's structures on the learned potential PET-MAD (88 atoms): 56 s on 16 vCPUs (AMD EPYC).", "r²SCAN relaxation of a fault, with single points of it and of the perfect crystal, in the DFT code (88 atoms): 711 s on 16 vCPUs (AMD EPYC).", "r²SCAN relaxation of a fault under its strain or carriers, with single points of it and of the perfect crystal, in the DFT code (88 atoms): 1,161 s on 16 vCPUs (Intel Xeon).", "HSE06 single points on r²SCAN's structures, in the DFT code (88 atoms): 565 s on 32 vCPUs (AMD EPYC).", "PBEsol search for the perfect crystal's volume, in the DFT code (4 atoms): 4 s on 8 vCPUs (AMD EPYC).", "PBEsol single points on r²SCAN's structures, in the DFT code, 2 runs (88 atoms): 77 to 200 s each on 16 vCPUs (Intel Xeon).", "LDA search for the perfect crystal's volume, in the DFT code (4 atoms): 4 s on 8 vCPUs (AMD EPYC).", "LDA single points on r²SCAN's structures, in the DFT code, 2 runs (88 atoms): 71 to 169 s each on 16 vCPUs (Intel Xeon).", "TASK single points on r²SCAN's structures, in the DFT code, 2 runs (88 atoms): 149 to 469 s each on 16 vCPUs (Intel Xeon)."]}